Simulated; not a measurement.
{"material": "amorphous Sn₄₅Zn₂₃Ge₂₁Si₁₁ oxide", "nominal_atomic_percent": {"Ge": 7.58, "O": 63.9, "Si": 3.97, "Sn": 16.25, "Zn": 8.3}, "how_its_cells_were_made": "The learned potential PET-MAD-S 1.6 cooled 6 melts of about 99 atoms (starting temperature 3300 to 3900 K) at 72 to 86 K/ps, with its pressure corrected to DFT's, to 45% of their starting temperature, and then to 300 K in a few ps. VASP, in r²SCAN+rVV10 without spin, then relaxed each glass's atoms and volume at 0 K. Springs kept the hot anions from pairing. So fast a quench leaves more disorder than a real glass has, and the composition may really crystallise or unmix.", "cell": "Number 2 of 6. One cell's values scatter about the glass's.", "atoms_in_the_cell": {"Ge": 7, "O": 62, "Si": 4, "Sn": 16, "Zn": 8}, "structure": {"method": "A learned potential's quench, last relaxed in r²SCAN+rVV10 by our DFT code.", "cubic_cell_side_angstrom": 10.774, "positions_angstrom": {"Ge": [[7.69, 0.5, 7.9], [3.45, 4.05, 2.58], [0.39, 4.63, 3.2], [0.07, 1.42, 3.53], [3.52, 4.09, 10.2], [6.31, 3.34, 8.27], [0.7, 0.18, 0.95]], "O": [[3.59, 2.68, 3.67], [9.5, 8.82, 9.87], [4.31, 2.81, 9.29], [10.4, 0.15, 2.38], [7.34, 6.7, 3.25], [6.3, 9.66, 5.29], [6.06, 1.7, 0.84], [0.01, 1.21, 10.52], [3.93, 1.75, 6.22], [8.58, 2.4, 0.75], [4.18, 3.75, 1.01], [7.79, 1.12, 6.23], [10.71, 5.32, 7.58], [2.25, 4.08, 7.02], [4.25, 8.01, 8.91], [6.67, 6.48, 8.74], [6.1, 1.57, 8.08], [9.66, 10.52, 7.42], [4.51, 8.19, 3.89], [1.28, 9.76, 6.54], [0.53, 6.87, 10.68], [9.4, 9.32, 4.91], [6.45, 1.29, 3.88], [0.51, 2.87, 2.75], [5.67, 7.01, 1.22], [2.21, 0.5, 1.68], [4.19, 0.06, 3.47], [4.39, 5.56, 9.77], [9.5, 8.1, 2.01], [10.33, 2.59, 6.82], [4.61, 4.96, 3.54], [3.32, 10.4, 8.85], [9.69, 4.79, 2.04], [2.89, 6.86, 7.04], [6.9, 4.17, 1.71], [9.61, 4.47, 4.55], [1.5, 9.15, 3.62], [1.0, 9.41, 0.2], [7.9, 3.82, 7.44], [0.24, 7.32, 5.58], [1.66, 1.7, 8.12], [4.55, 10.01, 1.07], [1.95, 4.76, 2.02], [8.85, 7.45, 7.55], [7.26, 9.84, 2.62], [0.58, 6.48, 3.03], [6.77, 3.73, 9.98], [6.71, 8.96, 10.69], [5.27, 4.38, 7.32], [5.55, 7.15, 6.16], [9.97, 3.49, 9.56], [8.09, 6.68, 0.11], [1.17, 1.29, 4.93], [7.07, 9.69, 8.07], [4.02, 9.4, 6.2], [9.23, 1.5, 4.28], [1.83, 4.16, 9.97], [3.1, 7.93, 1.25], [1.52, 4.59, 4.63], [8.47, 1.33, 9.2], [7.13, 3.81, 4.68], [0.9, 8.29, 8.52]], "Si": [[0.24, 8.34, 10.04], [9.48, 2.11, 10.2], [5.12, 8.49, 5.38], [7.05, 2.94, 0.66]], "Sn": [[2.77, 8.87, 7.69], [0.78, 3.61, 8.36], [0.48, 0.81, 6.77], [4.84, 6.27, 7.83], [1.38, 5.75, 6.24], [4.7, 8.34, 0.03], [3.73, 1.37, 8.13], [7.86, 10.65, 4.5], [7.55, 8.03, 1.63], [7.76, 8.15, 9.15], [10.27, 8.67, 6.89], [5.73, 0.38, 2.22], [3.03, 9.57, 2.51], [8.06, 4.85, 3.22], [10.6, 8.19, 3.67], [8.68, 2.97, 5.72]], "Zn": [[1.79, 6.6, 1.41], [2.49, 2.9, 5.33], [5.28, 6.63, 3.14], [5.4, 3.14, 4.31], [4.74, 0.35, 5.26], [9.79, 6.19, 0.8], [6.37, 5.63, 10.64], [8.76, 5.53, 7.7]]}}, "density": {"method": "The volume that VASP's r²SCAN+rVV10 gave after the learned potential's quench.", "known_error": "It was 4% from the measured density (root mean square) in 45 oxide glasses and dense films.", "g_per_cm3": 5.36}, "thermal_conductivity": {"method": "Calculated by the harmonic theory of Allen and Feldman, in r²SCAN+rVV10 without spin, by our plane-wave PAW DFT code. That relaxed the cell's atoms again at its volume, to 0.003 eV/Å, and found its force constants by perturbation theory, at 500 eV and Γ. They were interpolated to 4×4×4 wavevectors, with the long-ranged forces of the Born charges. A mode's diffusivity sums its couplings to the others by the heat flux, and we gave that sum's delta function a Gaussian's standard deviation of 1.2 meV, which is four spacings of the lower half of the modes. The modes have Bose–Einstein statistics, and the structure is frozen at every temperature. Anharmonicity, the long free paths of sound waves, any electrons' heat and a film's interfaces are left out.", "known_error": "It usually reads low, and it failed its check on films. For about 55 bulk oxide glasses at room temperature, it gave a median 0.8 of the measured value, and 0.65 to 1.1 for eight in ten. About a quarter of those were measured as diffusivities, which we multiplied by our own heat capacities. For 19 oxide and nitride films the median was 0.8 too, but that range was 0.5 to 1.6, and it predicted the changes between one laboratory's films no better than assuming none. In–Zn and In–Ga–Zn oxides read 0.45 to 0.75, and no oxide of Hf or Zr could be checked. Other temperatures are nearly unchecked, and the cold values can be much lower still, as Si₃N₄'s was at 100 K.", "at_300_k_w_per_m_k": 0.666, "along_x_y_and_z_at_300_k_w_per_m_k": [0.696, 0.702, 0.601], "by_temperature_w_per_m_k": {"100 K": 0.383, "150 K": 0.5, "200 K": 0.577, "250 K": 0.629, "300 K": 0.666, "400 K": 0.712, "500 K": 0.738, "600 K": 0.753}}, "dielectric_response": {"method": "Perturbation theory in r²SCAN+rVV10 by our DFT code, on a shifted 2×2×2 mesh, with the ions' part from the harmonic modes at Γ. One soft mode can dominate that part in a cell.", "known_error": "These weren't themselves checked against measurements. In 356 oxide cells both constants were a median 2% above those of a method in VASP, whose static constant erred by about 25% against measured oxides. That one was 1.6 to 1.8 times too high for five of nine films with much La or Zr, and only 0.4 to 0.6 of the four highest measured constants, those of Nb₂O₅, SrTa₂O₆, LaLuO₃ and a bismuth borate.", "electronic_dielectric_constant": 3.63, "static_dielectric_constant": 11.6, "mean_born_charges_e": {"Ge": 3.59, "O": -1.92, "Si": 3.39, "Sn": 3.94, "Zn": 2.16}}, "run_times": ["r²SCAN+rVV10 relaxation, perturbation theory with a field and Allen–Feldman sums in our DFT code (97 atoms): 556 s on 16 vCPUs (AMD EPYC)."]}